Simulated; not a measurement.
{"formula": "Fe2TaIn", "space_group": "Fm-3m", "property": "plasma frequency and Fermi velocity", "method": {"name": "r²SCAN", "program": "The DFT code and BoltzTraP2 26.3.1", "known_error": "In our tests on 28 metals, its plasma frequencies missed the measured ones by 13% in the median and were mostly too high, most of all in the magnets Fe and FeSn, at 1.7 and 2.6 times the measured."}, "notes": ["BoltzTraP2 interpolated the bands from 168 irreducible k-points. The sums over the Fermi surface are at 300 K, without spin–orbit coupling, averaged over magnetic domains. The plasma frequency is Drude's, unscreened. All electrons are taken to have one mean free path λ, which isn't calculated. Correlations that make electrons heavier are left out.", "These are the figures of the magnetic order that is given, and can change much with that order.", "The remaining notes are on the crystal's structure and ground state.", "r²SCAN puts the magnetic metals Cr, Fe and Co too low in energy beside many of their compounds, so one that has been made can seem unstable, most of all where that element is among its competing phases.", "r²SCAN can give a metal moments that are too large, or that the real one lacks, and can choose the wrong order."], "caution": "The crystal's structure or ground state is in some doubt; see the notes after the results.", "structure": {"cell": {"a": 6.215}, "sites": [["Fe", "8c", 0.25, 0.25, 0.25], ["Ta", "4a", 0, 0, 0], ["In", "4b", 0.5, 0.5, 0.5]], "relaxed_in": "r²SCAN", "starting_structure": "a calculated one from the Open Quantum Materials Database"}, "values": {"plasma_frequency_eV": 3.0, "rms_fermi_velocity_1e5_m_per_s": 3.79, "resistivity_times_mean_free_path_1e-16_ohm_m2": 21.6}, "ground_state": {"method": "r²SCAN", "program": "dft", "energy_above_hull_meV_per_atom": 101, "magnetic_order": "antiferromagnetic"}, "notes_on_the_results": {"notes": ["On their own k-mesh, these sums have 0.36 states per eV and atom at the Fermi level.", "The remaining notes are on the crystal's structure and ground state.", "In its magnetic order, a distortion strains the crystal by up to 0.9%, which is averaged out in the structure that is given."]}, "run_times": {"this_property": ["r²SCAN single point with band energies, 3 runs (8 atoms, 720 k-points, spin-polarised): from 18 s (bands at 75 k-points) to 54 s (bands at 320 k-points) on 16 vCPUs (Intel Xeon), summing to 90 s.", "BoltzTraP2, band interpolation and Boltzmann transport, 2 runs (8 atoms, 10 bands): 5 s (75 irreducible k-points) and 5 s (168 irreducible k-points) on 4 vCPUs (AMD EPYC).", "Together these used 25 vCPU-minutes."]}}